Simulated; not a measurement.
{"formula": "Y2MnPt9", "space_group": "P4/mmm", "property": "magnetocrystalline anisotropy and orbital moments", "method": {"name": "r²SCAN with spin–orbit coupling, in the projected form, by second variation, summed by tetrahedra", "program": "dft", "known_error": "On 20 ferromagnetic metals in our tests, given their measured structures and orders, it had the measured easy direction for 16 and the anisotropy constant within a factor of two for 10, but another order can reverse its sign. r²SCAN has no unique form for spins that can tilt. On 60 random magnets with small cells, in the DFT code but with smearing, older PAW data and coarser k-meshes, the spin–orbit part in its multicollinear form, which we trust less, differed from the projected form's by a median of 21%, and had the other sign for 6. In the projected form, second variation came within 10% of self-consistent runs for 56 of the 58 of those that had both."}, "notes": ["With so heavy an element, second variation can be a third off a self-consistent result.", "The anisotropy is for 0 K, and includes the dipolar energy. We haven't tested the orbital moments against measurements.", "An element's sites are numbered as they come in the structure.", "The remaining notes are on the crystal's structure and ground state.", "r²SCAN can give a metal moments that are too large, or that the real one lacks, and can choose the wrong order."], "caution": "The crystal's structure or ground state is in some doubt; see the notes after the results.", "structure": {"cell": {"a": 4.045, "c": 12.086}, "sites": [["Y", "2g", 0, 0, 0.3282], ["Mn", "1a", 0, 0, 0], ["Pt", "1c", 0.5, 0.5, 0], ["Pt", "2e", 0, 0.5, 0.5], ["Pt", "2h", 0.5, 0.5, 0.328], ["Pt", "4i", 0, 0.5, 0.155]], "relaxed_in": "r²SCAN", "starting_structure": "a calculated one from the Alexandria database"}, "values": {"anisotropy_constant_MJ_per_m3": -0.77, "anisotropy_energy_meV_per_magnetic_atom": -0.95, "easy_plane_at_right_angles_to": "c", "direction_is_clear_of_the_k_point_error": true, "field_that_turns_it_out_of_the_plane_T": 6.9, "spin_magnetisation_T": 0.28, "orbital_moments_μB": {"spins along c": {"Mn": 0.028, "Pt1": -0.006, "Pt3": 0.006, "Pt4": 0.019}, "spins along a": {"Mn": 0.024, "Pt1": -0.008, "Pt3": 0.006, "Pt4": 0.018}}}, "ground_state": {"method": "r²SCAN", "program": "dft", "energy_above_hull_meV_per_atom": 21, "magnetic_order": "ferromagnetic", "kind_of_order_is_decided_in_this_method": false}, "notes_on_the_results": {"notes": ["Spin–orbit coupling is added to the collinear state by second variation. In r²SCAN the spin moments within atomic spheres are Mn 4.16, Pt1 0.14, Pt4 0.13 μB.", "The spins lie in the plane at right angles to c. Along c they cost 0.95 meV per magnetic atom more, so K = −0.77 MJ/m³, to within about 0.11 from the k-points and how they are summed.", "In meV per magnetic atom, the energy along a less that along c is made of −0.92 from spin–orbit coupling in second variation with smearing, +0.04 from removing the smearing and −0.07 from the dipolar fields between the atoms (without a sample's shape). Half the change in each element's spin–orbit energy is Y +0.01, Mn +0.08, Pt −1.01. That splits what two elements cause together equally between them, and would add up to the first part if second order were exact.", "Orbital moments are means over a site's atoms, projected on orthogonalised (Löwdin) atomic orbitals, in second variation, and positive where parallel to the atom's spin.", "As a magnet it has no easy axis, and so no magnetic hardness.", "The dipolar part is summed over the spin density of the run without spin–orbit coupling. It leaves out each atom's field on itself, taking an atom to be all the points that lie nearest to it.", "In its projected form, r²SCAN sees the spin density only along the direction that is being tested, so a tilt of the spins away from that direction has no exchange field.", "The finest k-mesh has 6,561 points. The directions' energies are summed on it by tetrahedra, which have no smearing but converge more slowly with the k-mesh. The density, the spin and orbital moments and the elements' shares have a Gaussian smearing of 0.1 eV. The PAW data and the cutoff, of 627 eV, are the defaults of the DFT code.", "The remaining notes are on the crystal's structure and ground state.", "The magnetic order is undecided, since the lowest states are too close to rank with confidence."]}, "run_times": {"this_property": ["r²SCAN single point (12 atoms, 243 k-points, spin-polarised): 74 s on 4 vCPUs (Intel Xeon).", "NumPy and SciPy, dipolar sum over the spin density: 20 s on 4 vCPUs (Intel Xeon).", "r²SCAN single point with force-theorem magnetic anisotropy, continued from the converged state, 2 runs (12 atoms, 243 k-points, spin-polarised): 8.4 min (1,944-point k-mesh for the non-self-consistent bands) and 16 min (6,561-point k-mesh for the non-self-consistent bands) on 4 vCPUs (Intel Xeon).", "Together these used 1.7 vCPU-hours."]}}